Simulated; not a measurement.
{"formula": "V4C3", "space_group": "Cmmm", "property": "surface energy and work function", "of": {"face": "(0 1 0)", "terminations": ["V2C2, with V2C at 2.06 Å beneath it as cut", "V2C, with V2C2 at 2.06 Å beneath it as cut"]}, "method": {"name": "r²SCAN on a slab", "program": "dft", "known_error": "In our r²SCAN tests, work functions were 0.2 eV too low on average and up to 0.7 (37 faces of 16 crystals), and five elements' mean surface energies within 21% of measurement; compounds' are untested."}, "notes": ["The surface stress is rough: in our test on one face of a metal, it went from 0.8 to 1.9 N/m with the mesh and the thickness.", "The cut breaks 47.7 V–V (2.84 to 2.97 Å) and 17.9 V–C (2.00 to 2.06 Å) bonds per nm², for the two new faces together.", "The slab's two sides differ, so its energy and stress are their means, and any pair of numbers is in the order of the terminations.", "The slab is bare and stoichiometric. A learned potential (PET-OMat) chose its cut and starting positions, from which r²SCAN relaxed it, with its middle held. A reconstruction may have been missed, and no other thickness was tried."], "values": {"mean_surface_energy_J_per_m2": 2.23, "work_function_eV": [3.99, 4.4], "mean_tensile_surface_stress_averaged_over_directions_N_per_m": 3.5, "outer_atoms_move_out_from_slab_middle_A": [{"V": {"least": -0.18, "greatest": -0.05}, "C": 0.05}, {"V": -0.1, "C": 0.14}]}, "structure": {"cell": {"a": 5.757, "b": 8.237, "c": 2.911}, "sites": [["V", "4g", 0.2581, 0, 0], ["V", "4j", 0, 0.2578, 0.5], ["C", "2c", 0.5, 0, 0.5], ["C", "4e", 0.25, 0.25, 0]], "relaxed_in": "r²SCAN", "starting_structure": "a calculated one from the Alexandria database", "slab": {"atoms": 28, "thickness_A": 16.5, "surface_cell": {"a": 2.91, "b": 5.76, "gamma": 90.0}}}, "ground_state": {"method": "r²SCAN", "program": "dft", "energy_above_hull_meV_per_atom": 64, "magnetic_order": "none"}, "run_times": {"this_property": ["The learned potential PET-OMat, first guess at the structure, which DFT may not use (7 atoms): 10 s on 4 vCPUs (AMD EPYC).", "The learned potential PET-OMat, screening and relaxations of candidate slabs, 3 runs (at most 112 atoms): from 41 s (1 face) to 2.8 min (13 faces) on 16 vCPUs, summing to 4.7 min.", "r²SCAN relaxation in a fixed cell, 3 runs (cell with vacuum): from 29 s (21 atoms, 104 k-points, 5 steps) to 37 s (42 atoms, 56 k-points, 5 steps) on 16 vCPUs (AMD EPYC), summing to 96 s.", "r²SCAN single point, 4 runs: from 13 s (7 atoms, 2,926 k-points) to 46 s (42 atoms, 110 k-points, cell with vacuum) on 16 vCPUs (AMD EPYC), summing to 2.1 min.", "r²SCAN single point, 3 runs: from 29 s (7 atoms, 3,040 k-points) to 84 s (7 atoms, 3,200 k-points) on 4 vCPUs, summing to 3.1 min.", "r²SCAN single point (14 atoms, 1,540 k-points): 18 s on 16 vCPUs (AMD EPYC).", "r²SCAN relaxation in a fixed cell (28 atoms, 91 k-points, cell with vacuum, 5 steps): 27 s on 16 vCPUs (AMD EPYC).", "Together these used 2.7 vCPU-hours.", "These runs were for 4 cuts of its faces together."]}}